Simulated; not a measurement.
{"formula": "SrY3Ru", "space_group": "P6_3/mmc", "property": "electric field gradients and quadrupole couplings", "method": {"name": "r²SCAN", "program": "dft", "known_error": "In our tests on 74 crystals, none a known magnet or with a U, 83 quadrupole couplings lay typically 10% from the measured ones, but small ones can be far off, and in four salts with nearly degenerate d orbitals Fe's Mössbauer splittings were mostly 1.6 to 3 times too large."}, "notes": ["The gradients are for atoms at rest. Vzz is the tensor's principal value of largest size. A coupling is the size of eQVzz/h, for the isotope's tabulated quadrupole moment Q (Stone, IAEA, INDC(NDS)-0833, 2021).", "The gradients are those of the magnetic state, whose order, uneven filling of the orbitals or slight distortion can give a site a gradient or an asymmetry that the structure's symmetry forbids. Where it makes a site's atoms differ, the largest is given. An NQR line leaves out the hyperfine field of that order, which would split it."], "caution": "Some of these results are doubtful; see the notes after them.", "structure": {"cell": {"a": 7.774, "c": 6.267}, "sites": [["Sr", "2c", "1/3", "2/3", 0.25], ["Y", "6h", 0.8339, 0.6678, 0.25], ["Ru", "2a", 0, 0, 0]], "relaxed_in": "r²SCAN", "starting_structure": "a calculated one from the Open Quantum Materials Database"}, "values": {"sites": {"Sr": {"Vzz_1e21_V_per_m2": -1.75, "asymmetry": 0.0, "isotope": "87Sr", "quadrupole_coupling_size_MHz": 12.9, "highest_NQR_line_MHz": 2.15}, "Y": {"Vzz_1e21_V_per_m2": -5.89, "asymmetry": 0.67}, "Ru": {"Vzz_1e21_V_per_m2": -9.97, "asymmetry": 0.0, "Vzz_axis": "along c", "isotope": "101Ru", "quadrupole_coupling_size_MHz": 111, "highest_NQR_line_MHz": 33.3}}}, "ground_state": {"method": "r²SCAN", "program": "dft", "energy_above_hull_meV_per_atom": 42, "magnetic_order": "ferromagnetic", "kind_of_order_is_decided_in_this_method": false}, "notes_on_the_results": {"notes": ["By Löwdin's projections, Ru's d orbitals hold 7.59 electrons, and dxy + dx²−y² − (dxz + dyz)/2 − dz² is +0.08, with z along the axis of Vzz. These counts move charge from anions to cations, so they compare only between sites with like neighbours, and to about 0.03 electron. A positive imbalance makes Vzz more positive, but uneven p orbitals, which aren't counted, often outweigh it.", "At Sr and Y, a coarser mesh of k-points may change the gradient by up to a quarter, or by 0.04 × 10²¹ V/m² where it is small.", "The remaining notes are on the crystal's structure and ground state.", "The magnetic order is undecided, since a rougher run with opposed spins, which are slight within the atomic spheres, ended near or below parallel spins and wasn't followed up. DFT often gives a metal weak moments that the real one lacks, so this one's may not be real."]}, "run_times": {"this_property": ["r²SCAN single point with electric field gradients, 2 runs (10 atoms, spin-polarised): 55 s (640 k-points) and 82 s (1,573 k-points) on 16 vCPUs (Intel Xeon).", "r²SCAN single point (10 atoms, 392 k-points, spin-polarised): 27 s on 16 vCPUs (Intel Xeon).", "Together these used 44 vCPU-minutes."]}}